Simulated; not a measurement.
{"formula": "In7GaO12", "space_group": "C2/c", "property": "point defect", "of": {"defect": "Ga on In's site", "site": ["In", "4a", 0, 0, 0]}, "method": {"name": "DD-RSH-CAM supercell at one k-point, with the atoms held where r²SCAN left them after a search in PBEsol, and corrected for its size", "program": "VASP 6.6.1, with our DFT code for the band gap and the permittivities, and pydefect 0.10.1 for the correction", "known_error": "This sort of defect wasn't checked systematically, but donors' levels deeper than 0.1 eV were 0.4 eV from measured ones on average, and anion vacancies' 0.2 eV."}, "notes": ["An electron that might trap itself beside it wasn't sought. This Ga has no valence electron left to give once the defect's charge is 0, so at +2 the further holes are on the host's atoms, some of which may have formed a new bond. Only the nearest neighbours are listed, so longer bonds may be left out.", "In our tests on nine oxides of Zn, Cd or main-group metals, DD-RSH-CAM's gap was always wider than the measured one, by 0.7 eV on average. So this gap may be too wide, and levels may lie nearer one edge or both than is given.", "The remaining notes are on the crystal's structure and ground state.", "The gap of an oxide of Zn, Cd, In or tetravalent Sn in r²SCAN is often half the real one."], "caution": "Some of these results are doubtful; see the notes after them.", "values": {"host_band_gap_eV": 3.75, "stable_charges": null, "transition_levels": [{"charges": "+2/+1", "above_valence_band_eV": null, "below_conduction_band_eV": null}, {"charges": "+1/0", "above_valence_band_eV": null, "below_conduction_band_eV": null}]}, "structure": {"cell": {"a": 14.171, "b": 10.045, "c": 10.043, "beta": 134.84}, "sites": [["In", "4a", 0, 0, 0], ["In", "4e", 0, 0.2204, 0.25], ["In", "4e", 0, 0.7093, 0.25], ["In", "8f", 0.2148, 0.2512, 0.7178], ["In", "8f", 0.2446, 0.4973, 0.5299], ["Ga", "4b", 0, 0.5, 0], ["O", "8f", 0.0841, 0.3729, 0.4545], ["O", "8f", 0.098, 0.1341, 0.7419], ["O", "8f", 0.1269, 0.3665, 0.0392], ["O", "8f", 0.1336, 0.4155, 0.7617], ["O", "8f", 0.1346, 0.1396, 0.2293], ["O", "8f", 0.1398, 0.0983, 0.5065]], "relaxed_in": "r²SCAN", "starting_structure": "an ordered model of a disordered alloy, made by putting other elements into a structure from the Materials Project or the Crystallography Open Database and relaxing it with the learned potential PET-OMat"}, "ground_state": {"method": "r²SCAN", "program": "our DFT code", "energy_above_hull_meV_per_atom": 19, "magnetic_order": "none"}, "notes_on_the_results": {"notes": ["Charges from +2 to −2 were calculated, in a supercell of 80 atoms whose images lie 10.0 Å apart. There, at one mean-value k-point, away from Γ, VASP relaxed 16 defect structures with PBEsol, and then, with r²SCAN, the best at each charge that the defect held. A relaxation stops, often at its first step in the second functional, once it is predicted to gain under 4 meV more in the first or 8 meV in the second, and that gain is counted. One that runs out of steps may have up to 50 meV left. The size correction (after Kumagai and Oba) uses a static permittivity of 10.8 to 11.0 by axis. Of three sites it is on the one that is lowest at a charge of 0, by 0.03 and 0.03 eV in PBEsol. Its other charges were started only there, and on another site its levels may differ. Of the five sites that In has, only three were calculated.", "VASP then ran DD-RSH-CAM on three of the defect's structures and on the perfect cell, with the atoms held. Those are the states that were stable in r²SCAN or might become so, and the hybrid hasn't tested any other charge. The valence-band top is the perfect cell's highest level, moved by r²SCAN's step from its k-point to the true top, and the gap of 3.8 eV is DD-RSH-CAM's by our DFT code. DD-RSH-CAM's share of exact exchange falls from 100% at short range to 23% at long range, which is the inverse of the crystal's electronic permittivity, and is half way between at 0.3 Å.", "The study in r²SCAN has these doubts. A hole traps itself beside it by 0.33 eV, and in the perfect crystal by 0.38 eV, so the defect hardly binds it, and the energy and levels at a charge of +1 aren't counted. The hybrid ran only on its structures, so a level beside a charge of +1 isn't settled here either.", "As the Fermi level rises through the gap, the defect's charge seems to go from +2 to +1, then 0. (+2/+1) isn't settled, and came out 0.76 eV above the valence-band top and 2.99 eV below the conduction-band bottom. (+1/0) isn't settled, and came out 0.92 eV above the valence-band top and 2.84 eV below the conduction-band bottom. No negative state was found to be stable in the gap.", "Counting from the valence-band top, the study from r²SCAN's energies, in HSE06's gap of 2.7 eV, has (+1/0) at 0.33 eV. That puts (+1/0) 2.32 eV below HSE06's conduction-band bottom. That study's energy at a charge of +1 isn't plain r²SCAN's, whose self-interaction tends to spread a carrier. The trapped hole's energy is taken from its orbital, as calculated in the same structure without that carrier. Not all of that study's levels are settled.", "At a charge of 0, it has 6 O at 2.03 to 2.08 Å, where In had 6 O at 2.17 to 2.21 Å. At a charge of +1, with one unpaired electron and 74% of the atoms' spin on two O, it has 6 O at 2.00 to 2.08 Å, where In had 6 O at 2.17 to 2.21 Å. At a charge of +2, it has 6 O at 1.90 to 2.08 Å, where In had 6 O at 2.17 to 2.21 Å, and lies 0.3 Å off the site, and 2 O atoms have moved 0.5 to 0.7 Å towards the defect's site.", "At a charge of +2, DD-RSH-CAM leaves a force of 1.7 eV/Å, net of any in the perfect cell, on an atom, so that state might gain up to some tenths of an eV by relaxing. With self-interaction taken out, the study in r²SCAN traps a hole 0.33 eV from the valence-band top, at a charge of +1. Methods can differ by half an eV or more on such a carrier, even on one structure."]}, "run_times": {"this_property": ["Our DFT code, r²SCAN DFPT permittivity and Born charges with their ground state (40 atoms, 3×3×3 k-mesh, further k-points of its own for the field's response): 5.6 min on 16 vCPUs (AMD EPYC).", "Our DFT code, RPA@r²SCAN dielectric matrix at one q-point with its ground state (40 atoms, 1 k-point, 2,114 empty bands, 100 eV screening cutoff): 70 s on 16 vCPUs (AMD EPYC).", "Our DFT code, DD-RSH-CAM single point (40 atoms, 3×3×3 k-mesh): 3.0 min on 32 vCPUs (AMD EPYC).", "Our DFT code, DD-RSH-CAM's screened stand-in single point with band energies (40 atoms, 3×3×3 k-mesh, bands at 3 k-points): 3.7 min on 32 vCPUs (AMD EPYC).", "Our DFT code, r²SCAN single point (40 atoms, 24 k-points): 13 s on 4 vCPUs (AMD EPYC).", "Our DFT code, HSE06 single point with band energies (40 atoms, 3×3×3 k-mesh, bands at 3 k-points): 5.2 min on 32 vCPUs (AMD EPYC).", "Our DFT code, r²SCAN single point with band energies (40 atoms, 32 k-points, bands at 4 k-points): 14 s on 16 vCPUs (AMD EPYC).", "Our DFT code, r²SCAN DFPT Γ-point phonons, permittivity and Born charges with their ground state (40 atoms, 3×3×3 k-mesh, further k-points of its own for the field's response): 6.8 min on 16 vCPUs (AMD EPYC).", "pydefect, finite-size charge corrections, 21 runs: 1 to 4 s each on 4 vCPUs (AMD EPYC), summing to 49 s.", "Its runs, timed or not, include those on the perfect crystal, and the semilocal search for the defect's structures."]}}